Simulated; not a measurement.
{"formula": "Mn5Ni8Sn3", "space_group": "R-3m", "property": "Bader charges", "method": {"name": "r²SCAN, with Bader's analysis of the density", "program": "our DFT code", "known_error": "In our tests on over 100 crystals, our DFT code's and VASP's mean charges of an element differed by 0.01 e in the median, and by about 0.3 e at most, in perchlorates, where our DFT code's match a calculation with all the electrons."}, "notes": ["Sites are numbered by element in the order of the structure's list, and are given only where an element's atoms differ by 0.05 e or more.", "A Bader charge is not an oxidation state: in a salt it's usually smaller, and in an alloy it also counts how the atoms share the space.", "Our own script averages the atoms' charges, and gives any maximum of the density on a bond between two like atoms of a non-metal or metalloid to those atoms.", "Electrons between the atoms, as in an electride, count as an atom's unless the density has a maximum there.", "The values leave out spin–orbit coupling.", "The remaining notes are on the crystal's structure and ground state.", "r²SCAN can give a metal moments that are too large, or that the real one lacks, and can choose the wrong order."], "structure": {"cell": {"a": 4.217, "c": 41.653}, "sites": [["Mn", "3a", 0, 0, 0], ["Mn", "6c", 0, 0, 0.1246], ["Mn", "6c", 0, 0, 0.3737], ["Ni", "6c", 0, 0, 0.0599], ["Ni", "6c", 0, 0, 0.1878], ["Ni", "6c", 0, 0, 0.314], ["Ni", "6c", 0, 0, 0.4374], ["Sn", "3b", 0, 0, 0.5], ["Sn", "6c", 0, 0, 0.2506]], "relaxed_in": "r²SCAN", "starting_structure": "a calculated one from the Materials Project"}, "values": {"mean_charges_e": {"Mn": 0.64, "Ni": -0.48, "Sn": 0.22}, "charges_of_unlike_sites_e": {"Mn1": 0.61, "Mn2": 0.67, "Mn3": 0.63, "Ni1": -0.51, "Ni2": -0.45, "Ni3": -0.51, "Ni4": -0.46}, "mean_basin_volumes_Å3": {"Mn": 11.3, "Ni": 13.3, "Sn": 16.8}}, "ground_state": {"method": "r²SCAN", "program": "our DFT code", "energy_above_hull_meV_per_atom": 22, "magnetic_order": "ferromagnetic"}, "run_times": {"this_property": ["Our DFT code, r²SCAN single point with Bader charges (16 atoms, 578 k-points, spin-polarised): 96 s on 16 vCPUs (Intel Xeon)."]}}